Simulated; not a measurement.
{"formula": "C12H8Br2O4S2", "space_group": "C2/c", "property": "spin–orbit splittings at the band edges", "method": {"name": "r²SCAN with spin–orbit coupling", "program": "dft", "known_error": "In our tests on 11 semiconductors with no atom heavier than tellurium, r²SCAN's split-off energies were typically 5% under the measured ones (in Carrier and Wei, arXiv:cond-mat/0403409), while its gaps are usually too narrow, and its spin splittings have had only one test against measurement (Sakano et al., arXiv:1205.3005)."}, "notes": ["The bands, and so the gap, were made self-consistent with spin–orbit coupling, with no atom moved.", "The crystal has an inversion, which with time reversal keeps every level twofold, so no band's spins are split.", "Coordinates of k are in the reciprocal axes of the conventional cell.", "The remaining notes are on the crystal's structure and ground state.", "In a crystal of molecules, the gap in r²SCAN+rVV10 was typically 35 to 45% narrower than by G₀W₀ in our tests."], "structure": {"cell": {"a": 19.172, "b": 5.086, "c": 15.722, "beta": 120.4}, "sites": [["C", "8f", 0.0305, 0.0958, 0.0109], ["C", "8f", 0.0713, 0.1437, 0.9611], ["C", "8f", 0.1236, 0.0366, 0.8616], ["C", "8f", 0.1304, 0.3454, 0.0033], ["C", "8f", 0.135, 0.4467, 0.0866], ["C", "8f", 0.1484, 0.3204, 0.8685], ["H", "8f", 0.0976, 0.4401, 0.8146], ["H", "8f", 0.1023, 0.038, 0.2876], ["H", "8f", 0.1738, 0.0827, 0.4161], ["H", "8f", 0.199, 0.3388, 0.8557], ["O", "8f", 0.0564, 0.0118, 0.8785], ["O", "8f", 0.1763, 0.4255, 0.9656], ["S", "8f", 0.066, 0.3056, 0.1119], ["Br", "8f", 0.2024, 0.2816, 0.6646]], "relaxed_in": "r²SCAN+rVV10", "starting_structure": "a measured one from the Crystallography Open Database"}, "values": {"r²SCAN_gap_without_the_coupling_eV": 2.13, "r²SCAN_gap_with_the_coupling_eV": 2.13, "valence_top_at": "zone-boundary point k = (1, 0, 0)", "conduction_bottom_at": "zone-boundary point k = (0.5, 0.5, −0.5)", "valence_spin_splitting_meV": 0, "valence_spin_splitting_coefficient_α_eV_Å": 0, "conduction_spin_splitting_meV": 0, "conduction_spin_splitting_coefficient_α_eV_Å": 0}, "ground_state": {"method": "r²SCAN+rVV10", "program": "dft", "energy_above_hull_meV_per_atom": 347, "magnetic_order": "none"}, "notes_on_the_results": {"notes": ["Without the coupling, neither edge is a threefold level that lies clear of the other bands, so no split-off energy is given."]}, "run_times": {"this_property": ["r²SCAN single point, 2 runs (56 atoms): 6 s (24 k-points) and 26 s (81 k-points) on 16 vCPUs.", "r²SCAN single point with band energies, 3 runs (56 atoms, 24 k-points): from 9 s (bands at 15 k-points) to 43 s (bands at 67 k-points) on 16 vCPUs, summing to 71 s.", "r²SCAN+SOC single point with band energies (56 atoms, 24 k-points, with a search for the band edges over many further k-points): 25 s on 16 vCPUs (AMD EPYC).", "Together these used 34 vCPU-minutes."]}}